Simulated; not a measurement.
{"formula": "HgSe", "space_group": "Pm-3n", "property": "plasma frequency and Fermi velocity", "method": {"name": "r²SCAN+rVV10", "program": "The DFT code and BoltzTraP2 26.3.1", "known_error": "In our tests on 28 metals, its plasma frequencies missed the measured ones by 13% in the median and were mostly too high, most of all in the magnets Fe and FeSn, at 1.7 and 2.6 times the measured."}, "caution": "Some of these results are doubtful; see the notes after them.", "structure": {"cell": {"a": 7.574}, "sites": [["Hg", "6c", 0.25, 0, 0.5], ["Se", "6d", 0.25, 0.5, 0]], "relaxed_in": "r²SCAN+rVV10", "starting_structure": "a calculated one from the Alexandria database"}, "values": {"plasma_frequency_eV": null, "rms_fermi_velocity_1e5_m_per_s": null, "resistivity_times_mean_free_path_1e-16_ohm_m2": null}, "ground_state": {"method": "r²SCAN+rVV10", "program": "dft", "energy_above_hull_meV_per_atom": 151, "magnetic_order": "none"}, "notes_on_the_results": {"notes": ["BoltzTraP2 interpolated the bands from 140 irreducible k-points. The sums over the Fermi surface are at 300 K, without spin–orbit coupling. The plasma frequency is Drude's, unscreened. All electrons are taken to have one mean free path λ, which isn't calculated. Correlations that make electrons heavier are left out. The figures below failed a check, so they are only a guide, and aren't given as values.", "The plasma frequency is 0.21 eV in all directions. The root-mean-square velocity is 3.65 × 10⁵ m/s. On their own k-mesh, these sums have 0.004 states per eV and atom at the Fermi level.", "The resistivity times λ is 5500 × 10⁻¹⁶ Ω m² in all directions. A product of over 999 isn't given as a value, since it is only rough, and the k-mesh's noise can make it far too low.", "With under 0.02 states per eV and atom at the Fermi level the sums are unsure, since the k-meshes may miss or misjudge such small pockets of carriers. The valence and conduction bands overlap by next to nothing, if at all, so the number of carriers depends strongly on the temperature.", "The remaining notes are on the crystal's structure and ground state.", "The crystal lies 151 meV per atom above another structure of this formula, one from the Materials Project in space group P3_221.", "Another structure of this formula, a measured one (COD 9000047) in space group F-43m, lies 127 meV per atom below the crystal.", "The ground state's bands, in r²SCAN+rVV10, touch or overlap only slightly, and that functional can close a real gap."]}, "run_times": {"this_property": ["r²SCAN+rVV10 single point with band energies, 2 runs (12 atoms, 108 k-points, bands at 19 k-points): 26 to 28 s each on 4 vCPUs (Intel Xeon).", "r²SCAN+rVV10 single point with band energies, 7 runs (12 atoms, 108 k-points): from 9 s (bands at 28 k-points) to 57 s (bands at 320 k-points) on 16 vCPUs (Intel Xeon), summing to 3.6 min.", "BoltzTraP2, band interpolation and Boltzmann transport, 4 runs (12 atoms, 3 bands): from 2 s (28 irreducible k-points) to 3 s (19 irreducible k-points) on 4 vCPUs (AMD EPYC), summing to 9 s.", "Together these used 61 vCPU-minutes."]}}